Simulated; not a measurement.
{"formula": "LaScO3", "space_group": "Pnma", "property": "the gap and the moments in a hybrid functional", "method": {"name": "a hybrid functional, starting from the crystal as relaxed in r²SCAN", "program": "dft", "settings": {"hybrid": "r2SCANh"}, "run_in": "r²SCANh", "as_run": ["The DFT code calculated the crystal as relaxed in r²SCAN, with no atom moved, in r²SCANh, which has 10% exact exchange at every range, with the rest of exchange and correlation from r²SCAN."], "in_general": "Bands and any moments are made self-consistent in the hybrid from the ground state's magnetic order, with atoms held and without spin–orbit coupling. The less a crystal screens, the more exact exchange it needs. In our tests against 125 nonmagnetic solids' measured gaps, HSE06 was mostly nearer where PBE0 gave under 5 eV, which averaged 0.5 too wide. PBE0 was nearer above. Beyond 6.5 eV both fell short. The DFT code gives the levels and the moments, and our own scripts find the band edges among them."}, "notes": ["The DFT code calculated the crystal as relaxed in r²SCAN, with no atom moved, in r²SCANh, which has 10% exact exchange at every range, with the rest of exchange and correlation from r²SCAN."], "values": {"band_gap_by_r²SCANh_in_eV": 5.51}, "structure": {"cell": {"a": 5.796, "b": 8.097, "c": 5.678}, "sites": [["La", "4c", 0.0438, 0.25, 0.4891], ["Sc", "4a", 0, 0, 0], ["O", "4c", 0.4679, 0.25, 0.598], ["O", "8d", 0.2042, 0.5522, 0.7043]], "relaxed_in": "r²SCAN", "starting_structure": "a measured one from the Crystallography Open Database"}, "notes_on_the_results": {"notes": ["Band gap (r²SCANh): 5.51 eV, direct, at Γ. r²SCAN's own gap is 4.50 eV, and direct."]}, "run_times": {"this_calculation": ["r²SCANh single point with band energies (20 atoms, 24 k-points, bands at 6 k-points): 33 s on 16 vCPUs (AMD EPYC)."]}}